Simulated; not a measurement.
{"formula": "Bi3PSe3", "space_group": "P2_1/m", "property": "relaxed structure and formation energy", "method": {"name": "r²SCAN+rVV10", "program": "dft", "known_error": "On layered crystals in our tests, it missed measured formation enthalpies by 0.08 eV per atom and volumes by 1.9% on average. Its competing phases and elements may have used any of our builds. Put on one zero, their energies agreed within 0.13 meV per atom in nine of ten, but about one magnetic run in fifty ended in another state."}, "notes": ["The values with spin–orbit coupling rest on a further run, with no atom moved. All the others leave it out. In our tests on four compounds of Pb, formation energies lay 0.12 eV per atom below measured enthalpies on average without the coupling, and 0.03 below with it.", "The hull is built from a list of measured and predicted phases of these elements, in the same method. Most of those were relaxed by a learned potential and then loosely by DFT, which in a few left the potential's cell as it was.", "Without spin–orbit coupling, which lowers free atoms of Tl, Pb, Bi and Po, the cohesive energy is too high.", "A label such as Bi1 counts that element's sites, in the structure's order.", "Our list of phases has no other structure of this formula, so none was compared.", "Its two gaps alone don't show whether spin–orbit coupling has inverted the bands.", "Without spin–orbit coupling, the gap in r²SCAN+rVV10 of a compound of Pb, Bi or Po can be far wider than the real one, as it is in PbTe and Bi₂Te₃.", "With spin–orbit coupling a gap in r²SCAN+rVV10 is usually too narrow, unless the bands are inverted, so it needn't be nearer the real one than the gap without."], "caution": "Some of these results are doubtful; see the notes after them.", "structure": {"cell": {"a": 8.315, "b": 4.148, "c": 11.948, "beta": 98.57}, "sites": [["Bi", "2e", 0.083, 0.25, 0.356], ["Bi", "2e", 0.232, 0.25, 0.8878], ["Bi", "2e", 0.5999, 0.25, 0.3575], ["P", "2e", 0.18, 0.25, 0.6546], ["Se", "2e", 0.03, 0.25, 0.1307], ["Se", "2e", 0.5267, 0.25, 0.1263], ["Se", "2e", 0.6774, 0.25, 0.6215]], "relaxed_in": "r²SCAN+rVV10", "before_relaxation": {"source": "a calculated one from the Alexandria database", "space_group": "P2_1/m", "cell": {"a": 8.545, "b": 4.176, "c": 11.993, "beta": 93.66}, "sites": [["Bi", "2e", 0.1225, 0.25, 0.3643], ["Bi", "2e", 0.1596, 0.25, 0.8752], ["Bi", "2e", 0.6373, 0.25, 0.3536], ["P", "2e", 0.141, 0.25, 0.637], ["Se", "2e", 0.0918, 0.25, 0.1346], ["Se", "2e", 0.6021, 0.25, 0.1224], ["Se", "2e", 0.6468, 0.25, 0.6166]]}}, "values": {"formation_energy_eV_per_atom": -0.244, "energy_above_hull_meV_per_atom": 69, "cohesive_energy_eV_per_atom": 3.0, "band_gap_eV": 0.71, "gap_is_direct": false, "least_direct_gap_eV": 0.72, "density_g_per_cm3": 7.29, "volume_Å3_per_atom": 29.11, "magnetic_order": "none", "formation_energy_with_spin_orbit_eV_per_atom": -0.147, "band_gap_with_spin_orbit_eV": 0.13, "least_direct_gap_with_spin_orbit_eV": 0.14, "dimensions_of_bonding": 2, "is_polar": false, "nearest_neighbours_Å": {"Bi–Se": 2.66, "Bi–P": 2.75}, "neighbours": {"Bi1": "3 Se (1 at 2.66 and 2 at 2.86 Å) and 2 P at 3.00 Å [1 more P at 3.54 Å]", "Bi2": "1 P at 2.75 Å and 6 Se (4 at 2.91 to 2.99 and 2 at 3.47 to 3.56 Å)", "Bi3": "4 Se (1 at 2.74, 1 at 3.12 and 2 at 3.14 Å) and 2 P at 2.78 Å [BiSe₄P₂ octahedron, uneven bonds, angles 83 to 96°]", "P": "5 Bi (1 at 2.75, 2 at 2.78 and 2 at 3.00 Å)", "Se1": "4 Bi (1 at 2.66, 2 at 2.99 and 1 at 3.56 Å)", "Se2": "4 Bi (1 at 2.74, 2 at 2.91 and 1 at 3.47 Å)", "Se3": "5 Bi (2 at 2.86, 1 at 3.12 and 2 at 3.14 Å)"}, "lowest_mixture_of_other_formulas": [{"formula": "Bi2Se3", "space_group": "R-3m", "share_of_atoms": 0.714, "formation_energy_eV_per_atom": -0.439, "structure_is_from": "the Materials Project"}, {"formula": "Bi", "share_of_atoms": 0.143}, {"formula": "P", "share_of_atoms": 0.143}], "energy_above_that_mixture_meV_per_atom": 69}, "notes_on_the_results": {"notes": ["DFT reaches this structure both by itself and after a learned potential has taken the relaxation's first steps. No distortion of lower symmetry was looked for, except any that an order of spins or orbitals brings, so the crystal may be unstable against one.", "The crystal's relaxation moved far from the starting structure.", "Through its 2 P and 3 Se, Bi1 shares edges with 6 Bi, and corners with 7 Bi (Bi–Se/P–Bi 98 to 173°). Through its 1 P and 6 Se, Bi2 shares edges with 10 Bi, and corners with 2 Bi. Through its 2 P and 4 Se, Bi3 shares edges with 8 Bi, and corners with 7 Bi (Bi–Se/P–Bi 98 to 173°).", "The strongest bonds, judged by their lengths, form layers, and the shortest contact between those is Bi–Se at 3.47 Å.", "The formation energy is relative to rhombohedral Bi, black P (measured enthalpies usually start from red P or else from white P, which lies higher) and trigonal Se.", "No moments survive from a start with parallel spins.", "The band gap is indirect, from a point near k = (0.11, 0, −0.22) to a point near k = (0.08, 0.01, −0.14). At their nearest, the two edges' k-points lie 0.05 Å⁻¹ apart. The least direct gap lies at a point near k = (0.08, 0, −0.16). Here k is in the reciprocal axes of the conventional cell."]}, "run_times": {"relaxation_and_ground_state": ["The learned potential PET-MAD, first guess at the structure, which DFT may not use (14 atoms): 15 s on 4 vCPUs (AMD EPYC).", "r²SCAN+rVV10 single point, 3 runs (14 atoms): from 17 s (30 k-points) to 23 s (24 k-points, spin-polarised) on 4 vCPUs (AMD EPYC), summing to 61 s.", "r²SCAN+rVV10 relaxation, 5 runs (14 atoms): from 7 s (24 k-points, 2 steps) to 35 s (48 k-points, 13 steps) on 16 vCPUs (AMD EPYC), summing to 1.8 min.", "r²SCAN+rVV10 single point with band energies, 4 runs (14 atoms, 60 k-points): from 10 s (bands at 26 k-points) to 19 s (bands at 75 k-points) on 16 vCPUs (AMD EPYC), summing to 64 s.", "r²SCAN+rVV10+SOC single point with band energies, 2 runs (14 atoms, 30 k-points): 26 s (bands at 16 k-points) and 40 s (with a search for the band edges over many further k-points) on 16 vCPUs (AMD EPYC).", "Together these used 68 vCPU-minutes."]}}